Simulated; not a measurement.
{"series": "H replaced by I, on Si(111), with one H on each top Si atom", "what_changes": "the coverage", "about": "These values are gathered from the members' own records, and the series may have further members that aren't given here. A pair of members is compared in the methods that have both. The methods disagree on it if two put it in opposite orders, each by more than any stated margin, and it's otherwise too close to tell if one is within that margin. Signs are counted likewise. A percentage is null where the mean size is within the margin. Agreement between methods doesn't show that they're right.", "quantities": [{"quantity": "the mean energy of H(surface) + HI(g) → I(surface) + H₂(g), in eV", "methods_and_checks": ["r²SCAN+rVV10, on the lowest structures that a search on learned potentials and DFT's relaxations found. A mean or a change counts from the starting surface. RPBE, rev-vdW-DF2 and HSE06 are single points on the r²SCAN+rVV10 structures and lattice, and of those only rev-vdW-DF2 has dispersion. The cell keeps the untreated lattice, so a modified layer can be strained. Energies have no zero-point, thermal or spin–orbit terms, and none is a barrier. Against measurements, r²SCAN+rVV10 overbound atoms on metals by a mean 12% of their bonds (28% for halogens), where RPBE erred by 5%, and its shifts of levels were off by 38%. Both missed our marks. No binding energy was checked on a semiconductor."], "members": [{"member": "0.9 per nm², or 1/9 for each (1×1) cell of the unreconstructed face", "note": "The added atoms lie on the surface, and break none of its back bonds.", "r²SCAN+rVV10": -1.01, "RPBE": -0.68, "rev-vdW-DF2": -1.0, "HSE06": -0.75}, {"member": "2.6 per nm², or 1/3 for each (1×1) cell of the unreconstructed face", "note": "The added atoms lie on the surface, and break none of its back bonds.", "r²SCAN+rVV10": -1.0, "RPBE": -0.67, "rev-vdW-DF2": -1.0, "HSE06": -0.74}, {"member": "5.2 per nm², or 2/3 for each (1×1) cell of the unreconstructed face", "note": "The added atoms lie on the surface, and break none of its back bonds.", "r²SCAN+rVV10": -0.85, "RPBE": -0.42, "rev-vdW-DF2": -0.84, "HSE06": -0.55}, {"member": "7.8 per nm², or 1 for each (1×1) cell of the unreconstructed face", "note": "The added atoms lie on the surface, and break none of its back bonds.", "r²SCAN+rVV10": -0.68, "RPBE": -0.19, "rev-vdW-DF2": -0.67, "HSE06": -0.37}], "agreement": {"margin": 0.03, "all methods": {"on_each_member's_sign": {"agree": 4, "disagree": 0}, "on_each_pair's_order": {"agree": 5, "disagree": 0, "too_close_to_tell": 1}}, "RPBE against r²SCAN+rVV10": {"on_each_member's_sign": {"agree": 4, "disagree": 0}, "on_each_pair's_order": {"agree": 5, "disagree": 0, "too_close_to_tell": 1}, "mean_difference": 0.395, "mean_absolute_difference_as_percent_of_the_mean_size": 44.6, "mean_absolute_difference_in_changes_between_members_as_percent_of_their_mean_size": 50.9}, "rev-vdW-DF2 against r²SCAN+rVV10": {"on_each_member's_sign": {"agree": 4, "disagree": 0}, "on_each_pair's_order": {"agree": 5, "disagree": 0, "too_close_to_tell": 1}, "mean_difference": 0.0075, "mean_absolute_difference_as_percent_of_the_mean_size": 0.8, "mean_absolute_difference_in_changes_between_members_as_percent_of_their_mean_size": 2.6}, "HSE06 against r²SCAN+rVV10": {"on_each_member's_sign": {"agree": 4, "disagree": 0}, "on_each_pair's_order": {"agree": 5, "disagree": 0, "too_close_to_tell": 1}, "mean_difference": 0.282, "mean_absolute_difference_as_percent_of_the_mean_size": 31.9, "mean_absolute_difference_in_changes_between_members_as_percent_of_their_mean_size": 16.7}}}, {"quantity": "the rise of the vacuum level over the slab's inside, in eV", "methods_and_checks": ["r²SCAN+rVV10, on the lowest structures that a search on learned potentials and DFT's relaxations found. A mean or a change counts from the starting surface. RPBE, rev-vdW-DF2 and HSE06 are single points on the r²SCAN+rVV10 structures and lattice, and of those only rev-vdW-DF2 has dispersion. The cell keeps the untreated lattice, so a modified layer can be strained. Energies have no zero-point, thermal or spin–orbit terms, and none is a barrier. Against measurements, r²SCAN+rVV10 overbound atoms on metals by a mean 12% of their bonds (28% for halogens), where RPBE erred by 5%, and its shifts of levels were off by 38%. Both missed our marks. No binding energy was checked on a semiconductor."], "members": [{"member": "0.9 per nm², or 1/9 for each (1×1) cell of the unreconstructed face", "r²SCAN+rVV10": 0.17, "RPBE": 0.16, "rev-vdW-DF2": 0.16, "HSE06": 0.19}, {"member": "2.6 per nm², or 1/3 for each (1×1) cell of the unreconstructed face", "r²SCAN+rVV10": 0.39, "RPBE": 0.35, "rev-vdW-DF2": 0.35, "HSE06": 0.44}, {"member": "5.2 per nm², or 2/3 for each (1×1) cell of the unreconstructed face", "r²SCAN+rVV10": 0.41, "RPBE": 0.32, "rev-vdW-DF2": 0.35, "HSE06": 0.46}, {"member": "7.8 per nm², or 1 for each (1×1) cell of the unreconstructed face", "r²SCAN+rVV10": 0.34, "RPBE": 0.22, "rev-vdW-DF2": 0.27, "HSE06": 0.39}], "agreement": {"margin": 0.03, "all methods": {"on_each_member's_sign": {"agree": 4, "disagree": 0}, "on_each_pair's_order": {"agree": 5, "disagree": 0, "too_close_to_tell": 1}}, "RPBE against r²SCAN+rVV10": {"on_each_member's_sign": {"agree": 4, "disagree": 0}, "on_each_pair's_order": {"agree": 5, "disagree": 0, "too_close_to_tell": 1}, "mean_difference": -0.065, "mean_absolute_difference_as_percent_of_the_mean_size": 19.8, "mean_absolute_difference_in_changes_between_members_as_percent_of_their_mean_size": 49.4}, "rev-vdW-DF2 against r²SCAN+rVV10": {"on_each_member's_sign": {"agree": 4, "disagree": 0}, "on_each_pair's_order": {"agree": 5, "disagree": 0, "too_close_to_tell": 1}, "mean_difference": -0.045, "mean_absolute_difference_as_percent_of_the_mean_size": 13.7, "mean_absolute_difference_in_changes_between_members_as_percent_of_their_mean_size": 26.0}, "HSE06 against r²SCAN+rVV10": {"on_each_member's_sign": {"agree": 4, "disagree": 0}, "on_each_pair's_order": {"agree": 5, "disagree": 0, "too_close_to_tell": 1}, "mean_difference": 0.0425, "mean_absolute_difference_as_percent_of_the_mean_size": 13.0, "mean_absolute_difference_in_changes_between_members_as_percent_of_their_mean_size": 11.7}}}, {"quantity": "the energy to take off SiI(g), in eV", "methods_and_checks": ["r²SCAN+rVV10. Each value is one local removal from the lowest structure that a search found, with ligands from within 5 Å. What stays behind was only relaxed, so a value is an upper bound, and can jump by several eV between members with the atom that was within reach and how well its hole heals. All the methods share those structures, so their agreement doesn't make such a jump a trend in etching. None has been checked against a measurement. RPBE, rev-vdW-DF2 and HSE06 are single points on the r²SCAN+rVV10 structures and lattice, and of those only rev-vdW-DF2 has dispersion. The cell keeps the untreated lattice, so a modified layer can be strained. Energies have no zero-point, thermal or spin–orbit terms, and none is a barrier."], "members": [{"member": "0.9 per nm², or 1/9 for each (1×1) cell of the unreconstructed face", "note": "Bonds cut: 3 Si–Si. It had 1 of its 1 ligand already. Its own record lists a doubt.", "r²SCAN+rVV10": 6.47, "RPBE": 5.17, "rev-vdW-DF2": 5.89, "HSE06": 6.31}, {"member": "2.6 per nm², or 1/3 for each (1×1) cell of the unreconstructed face", "note": "Bonds cut: 3 Si–Si. It had 1 of its 1 ligand already. Its own record lists a doubt.", "r²SCAN+rVV10": 6.48, "RPBE": 5.15, "rev-vdW-DF2": 5.91, "HSE06": 6.29}, {"member": "5.2 per nm², or 2/3 for each (1×1) cell of the unreconstructed face", "note": "Bonds cut: 3 Si–Si. It had 1 of its 1 ligand already. Its own record lists a doubt.", "r²SCAN+rVV10": 6.18, "RPBE": 4.57, "rev-vdW-DF2": 5.57, "HSE06": 5.89}, {"member": "7.8 per nm², or 1 for each (1×1) cell of the unreconstructed face", "note": "Bonds cut: 3 Si–Si. It had 1 of its 1 ligand already. Its own record lists a doubt.", "r²SCAN+rVV10": 5.83, "RPBE": 4.0, "rev-vdW-DF2": 5.17, "HSE06": 5.51}], "agreement": {"margin": 0.03, "all methods": {"on_each_member's_sign": {"agree": 4, "disagree": 0}, "on_each_pair's_order": {"agree": 5, "disagree": 0, "too_close_to_tell": 1}}, "RPBE against r²SCAN+rVV10": {"on_each_member's_sign": {"agree": 4, "disagree": 0}, "on_each_pair's_order": {"agree": 5, "disagree": 0, "too_close_to_tell": 1}, "mean_difference": -1.52, "mean_absolute_difference_as_percent_of_the_mean_size": 24.3, "mean_absolute_difference_in_changes_between_members_as_percent_of_their_mean_size": 83.5}, "rev-vdW-DF2 against r²SCAN+rVV10": {"on_each_member's_sign": {"agree": 4, "disagree": 0}, "on_each_pair's_order": {"agree": 5, "disagree": 0, "too_close_to_tell": 1}, "mean_difference": -0.605, "mean_absolute_difference_as_percent_of_the_mean_size": 9.7, "mean_absolute_difference_in_changes_between_members_as_percent_of_their_mean_size": 13.4}, "HSE06 against r²SCAN+rVV10": {"on_each_member's_sign": {"agree": 4, "disagree": 0}, "on_each_pair's_order": {"agree": 5, "disagree": 0, "too_close_to_tell": 1}, "mean_difference": -0.24, "mean_absolute_difference_as_percent_of_the_mean_size": 3.8, "mean_absolute_difference_in_changes_between_members_as_percent_of_their_mean_size": 25.9}}}, {"quantity": "the energy to take off SiI₂(g), in eV", "methods_and_checks": ["r²SCAN+rVV10. Each value is one local removal from the lowest structure that a search found, with ligands from within 5 Å. What stays behind was only relaxed, so a value is an upper bound, and can jump by several eV between members with the atom that was within reach and how well its hole heals. All the methods share those structures, so their agreement doesn't make such a jump a trend in etching. None has been checked against a measurement. RPBE, rev-vdW-DF2 and HSE06 are single points on the r²SCAN+rVV10 structures and lattice, and of those only rev-vdW-DF2 has dispersion. The cell keeps the untreated lattice, so a modified layer can be strained. Energies have no zero-point, thermal or spin–orbit terms, and none is a barrier."], "members": [{"member": "2.6 per nm², or 1/3 for each (1×1) cell of the unreconstructed face", "note": "Bonds cut: 3 Si–Si, 1 Si–H and 2 Si–I. It had none of its 2 ligands, and took 2 from other atoms.", "r²SCAN+rVV10": 6.93, "RPBE": 5.5, "rev-vdW-DF2": 6.52, "HSE06": 6.56}, {"member": "5.2 per nm², or 2/3 for each (1×1) cell of the unreconstructed face", "note": "Bonds cut: 3 Si–Si and 1 Si–I. It had 1 of its 2 ligands, and took 1 from other atoms. Its own record lists a doubt.", "r²SCAN+rVV10": 6.06, "RPBE": 3.92, "rev-vdW-DF2": 5.28, "HSE06": 5.57}, {"member": "7.8 per nm², or 1 for each (1×1) cell of the unreconstructed face", "note": "Bonds cut: 3 Si–Si and 1 Si–I. It had 1 of its 2 ligands, and took 1 from other atoms. Its own record lists a doubt.", "r²SCAN+rVV10": 5.13, "RPBE": 2.51, "rev-vdW-DF2": 4.27, "HSE06": 4.55}], "agreement": {"margin": 0.03, "all methods": {"on_each_member's_sign": {"agree": 3, "disagree": 0}, "on_each_pair's_order": {"agree": 3, "disagree": 0}}, "RPBE against r²SCAN+rVV10": {"on_each_member's_sign": {"agree": 3, "disagree": 0}, "on_each_pair's_order": {"agree": 3, "disagree": 0}, "mean_difference": -2.06, "mean_absolute_difference_as_percent_of_the_mean_size": 34.2, "mean_absolute_difference_in_changes_between_members_as_percent_of_their_mean_size": 66.1}, "rev-vdW-DF2 against r²SCAN+rVV10": {"on_each_member's_sign": {"agree": 3, "disagree": 0}, "on_each_pair's_order": {"agree": 3, "disagree": 0}, "mean_difference": -0.683, "mean_absolute_difference_as_percent_of_the_mean_size": 11.3, "mean_absolute_difference_in_changes_between_members_as_percent_of_their_mean_size": 25.0}, "HSE06 against r²SCAN+rVV10": {"on_each_member's_sign": {"agree": 3, "disagree": 0}, "on_each_pair's_order": {"agree": 3, "disagree": 0}, "mean_difference": -0.48, "mean_absolute_difference_as_percent_of_the_mean_size": 7.9, "mean_absolute_difference_in_changes_between_members_as_percent_of_their_mean_size": 11.7}}}, {"quantity": "the energy to take off SiI₄(g), in eV", "methods_and_checks": ["r²SCAN+rVV10. Each value is one local removal from the lowest structure that a search found, with ligands from within 5 Å. What stays behind was only relaxed, so a value is an upper bound, and can jump by several eV between members with the atom that was within reach and how well its hole heals. All the methods share those structures, so their agreement doesn't make such a jump a trend in etching. None has been checked against a measurement. RPBE, rev-vdW-DF2 and HSE06 are single points on the r²SCAN+rVV10 structures and lattice, and of those only rev-vdW-DF2 has dispersion. The cell keeps the untreated lattice, so a modified layer can be strained. Energies have no zero-point, thermal or spin–orbit terms, and none is a barrier."], "members": [{"member": "5.2 per nm², or 2/3 for each (1×1) cell of the unreconstructed face", "note": "Bonds cut: 3 Si–Si and 3 Si–I. It had 1 of its 4 ligands, and took 3 from other atoms. Its own record lists a doubt.", "r²SCAN+rVV10": 6.98, "RPBE": 4.57, "rev-vdW-DF2": 6.64, "HSE06": 6.34}, {"member": "7.8 per nm², or 1 for each (1×1) cell of the unreconstructed face", "note": "Bonds cut: 3 Si–I and 3 Si–Si. It had 1 of its 4 ligands, and took 3 from other atoms. Its own record lists a doubt.", "r²SCAN+rVV10": 5.76, "RPBE": 2.55, "rev-vdW-DF2": 5.22, "HSE06": 4.91}], "agreement": {"margin": 0.03, "all methods": {"on_each_member's_sign": {"agree": 2, "disagree": 0}, "on_each_pair's_order": {"agree": 1, "disagree": 0}}, "RPBE against r²SCAN+rVV10": {"on_each_member's_sign": {"agree": 2, "disagree": 0}, "on_each_pair's_order": {"agree": 1, "disagree": 0}, "mean_difference": -2.81, "mean_absolute_difference_as_percent_of_the_mean_size": 44.1, "mean_absolute_difference_in_changes_between_members_as_percent_of_their_mean_size": 65.6}, "rev-vdW-DF2 against r²SCAN+rVV10": {"on_each_member's_sign": {"agree": 2, "disagree": 0}, "on_each_pair's_order": {"agree": 1, "disagree": 0}, "mean_difference": -0.44, "mean_absolute_difference_as_percent_of_the_mean_size": 6.9, "mean_absolute_difference_in_changes_between_members_as_percent_of_their_mean_size": 16.4}, "HSE06 against r²SCAN+rVV10": {"on_each_member's_sign": {"agree": 2, "disagree": 0}, "on_each_pair's_order": {"agree": 1, "disagree": 0}, "mean_difference": -0.745, "mean_absolute_difference_as_percent_of_the_mean_size": 11.7, "mean_absolute_difference_in_changes_between_members_as_percent_of_their_mean_size": 17.2}}}]}